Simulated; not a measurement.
{"formula": "InAs", "space_group": "F-43m", "property": "the elastic constants, and the bulk, shear and Young's moduli", "method": {"name": "small strains, starting from the crystal as relaxed in r²SCAN+D4", "program": "our DFT code", "run_in": "r²SCAN+D4", "as_run": ["Our DFT code strained the relaxed crystal, in r²SCAN+D4."], "in_general": "The cell is strained slightly along each independent direction, its atoms are relaxed, and the elastic constants are read from the stresses, in the ground state's own method and magnetic order. The moduli are Hill's means for a dense polycrystal at 0 K. They say how a perfect crystal gives at first, and nothing of when it yields or breaks. Our DFT code, VASP or ABINIT gives the forces and stresses, and our own scripts fit the constants to them. Outside our DFT code they also relax the atoms, and they correct VASP's stress for its cutoff."}, "notes": ["Our DFT code strained the relaxed crystal, in r²SCAN+D4."], "values": {"bulk_modulus_in_GPa": 59, "shear_modulus_in_GPa": 29, "Young's_modulus_in_GPa": 75}, "structure": {"cell": {"a": 6.088}, "sites": [["In", "4a", 0, 0, 0], ["As", "4c", 0.25, 0.25, 0.25]], "relaxed_in": "r²SCAN+D4", "starting_structure": "a measured one from the Crystallography Open Database"}, "notes_on_the_results": {"notes": ["Elastic constants in GPa (atoms relaxed under strains of about 1%): C₁₁ = 84.2, C₁₂ = 46.8, C₄₄ = 38.9.", "A polycrystal, by Hill's mean: bulk modulus 59.3 GPa, shear modulus 29.0 GPa, Young's modulus 74.8 GPa, Poisson's ratio 0.29.", "A scan of these strained cells with the program dftd4 found no sharp step in D4."]}, "run_times": {"this_calculation": ["Our DFT code, r²SCAN+D4 relaxation in a fixed cell for the elastic constants, 2 runs (2 atoms, 19×19×19 k-mesh, 3 steps): 26 to 32 s each on 16 vCPUs (Intel Xeon).", "Our DFT code, r²SCAN+D4 relaxation in a fixed cell for the elastic constants (2 atoms, 19×19×19 k-mesh, 1 step): 11 s on 4 vCPUs (Intel Xeon).", "dftd4, D4 dispersion coefficients under strain (2 atoms): 2 s on 4 vCPUs (AMD EPYC).", "Together these used 16 vCPU-minutes."]}}